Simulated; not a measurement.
{"material": "NaTaO₃/SrHf₀.₅Ti₀.₅O₃ on SrTiO₃(001)", "family": "junctions of perovskite oxides", "design": {"substrate": "SrTiO3", "face": "001", "first": "NaTaO3", "second": "SrHf0.5Ti0.5O3"}, "junction": "NaTaO₃/SrHf₀.₅Ti₀.₅O₃ on SrTiO₃(001)", "structure": "perovskite", "substrate": "SrTiO₃", "face": "(001)", "method": {"program": "dft", "version": "0.2.0 for most permittivities and relaxations of superlattices", "settings": "PAW at 520 eV. Each layer is relaxed in r²SCAN as a strained bulk crystal. Its band edges are those of a dielectric-dependent hybrid, which is PBE0 with its share of exact exchange set once to the inverse of the layer's electronic permittivity in r²SCAN. r²SCAN adds the shifts from a finer k-mesh and from spin–orbit coupling. The potentials at the atoms of an r²SCAN superlattice line up the two layers, whose middles are held while the interfaces relax, and the barriers are the mean of its two interfaces'."}, "check_against_measurements": {"summary": "The barrier for holes was compared with five measured junctions (Schafranek et al., 2011; Treske et al., 2015; Baniecki et al., 2017; Kim et al., 2019; Hoffmann et al., 2026), which are too few for a verdict. Two of the five are photoemission values that their authors think 0.3 and 0.4 eV too small, and two more junctions were left out since laboratories disagree. Its mean error was 0.58 eV in a value, more than the measured values' mean size of 0.34 eV, and 0.43 eV in a change between two junctions, which beats predicting no change (0.73 eV) only through one of the five. Two barriers calculated as 1.1 eV were measured as 0.16 and 0.30 eV, and one calculated as −0.54 eV as 0.15 eV. HSE06, which hadn't been chosen beforehand, did better on the same five, with 0.37 eV in a value and 0.16 eV in a change. The barrier for electrons did worse than predicting no change, with a mean error of 1.2 eV on six junctions, whose values were derived from valence offsets and gaps, or from tunnelling fits that their authors call underestimates (Kim et al., 2017 and 2019; Cho et al., 2021). Alloys and the gaps are unchecked.", "properties": {"barrier for holes": {"bar": "missed, with too few cases, an error in a change of 0.43 eV, against a bar of 0.35 and 0.73 for predicting no change, and an error in a value of 0.58 eV, against a bar of 0.17", "least_change_taken_as_resolved": "0.75 eV"}}, "failed": {"barrier for electrons": "an error in a change of 0.83 eV, against a bar of 0.13 and 0.27 for predicting no change"}}, "warnings": "An alloy is one small ordered cell, the interfaces are undoped, and the atoms don't vibrate. Whether a layer could be grown, or would relax its strain, separate or take another structure, is untested. Each bulk layer keeps a centre of inversion, so a ferroelectric is calculated unpolarised. The superlattice's free planes can polarise. In five junctions with a titanate, barring their moves in the plane changed the r²SCAN line-up by up to 0.05 eV. Relaxed in the DFT code's r²SCAN, eleven alloys' lattice constants lay from 0.1% below to 0.8% above the interpolated ones, so an alloy's strains can be out by that much. Two B cations in equal amounts are in rock-salt order, whose gap may be far from a random alloy's. The layers share an AO plane at one interface and a BO₂ plane at the other, and the barriers are the mean of the two. Those planes leave no charge even where the cations' valences differ, so any electron gas is left out.", "definitions": "The barrier for electrons is the second layer's conduction edge less the first's, and that for holes is the first's valence edge less the second's. Of the four methods, the last is the result, and the only one that the check against measurements speaks of. The substrate only sets the lattice in the plane. Strain is positive under tension, against a lattice that in an alloy is interpolated linearly between calculated ones.", "barriers_from_the_first_layer_into_the_second_eV": {"r²SCAN": {"electrons": 0.295, "holes": -0.135}, "HSE06": {"electrons": 0.436, "holes": -0.125}, "dielectric-dependent hybrid": {"electrons": 0.406, "holes": -0.126}, "that hybrid with spin–orbit coupling": {"electrons": 0.486, "holes": -0.13}}, "calculated_alignment": "staggered (type II)", "layers": [{"material": "NaTaO₃", "is_an_ordered_model_of_an_alloy": false, "strains_along_the_cell_vectors_in_the_plane_percent": [0.62, 0.62], "principal_strains_in_the_plane_percent": [0.62, 0.62], "strain_along_the_growth_percent": -0.06, "mean_bonds_A": {"Ta–O": 1.984}, "mean_B_O_B_angles_degrees": {"in the plane": 158.7, "across the plane": 157.6}, "electronic_permittivity_r2scan": 4.75, "share_of_exact_exchange": 0.211, "orbitals_of_the_edges_r2scan": {"valence": {"O 2p": 0.993}, "conduction": {"O 2p": 0.014, "Ta 5d": 0.986}}, "gap_eV": {"r²SCAN": 3.165, "HSE06": 4.148, "dielectric-dependent hybrid": 4.553, "that hybrid with spin–orbit coupling": 4.452}, "structure_before_relaxing_A": {"symbols": ["O", "O", "O", "O", "O", "O", "O", "O", "O", "O", "O", "O", "Ta", "Ta", "Ta", "Ta", "Na", "Na", "Na", "Na"], "cell": [[5.524, 0.0, 0.0], [0.0, 5.524, 0.0], [0.0, 0.0, 7.736289]], "positions": [[1.2429, 1.5191, -0.193383], [4.0049, 1.2429, 0.193383], [1.5191, 4.2811, -0.193383], [4.2811, 4.0049, 0.193383], [0.276234, 0.0, 1.934072], [2.485766, 2.762, 1.934072], [1.2429, 1.5191, 4.061527], [4.0049, 1.2429, 3.674761], [1.5191, 4.2811, 4.061527], [4.2811, 4.0049, 3.674761], [-0.276234, 0.0, 5.802216], [3.038234, 2.762, 5.802216], [0.0, 0.0, 0.0], [2.762, 2.762, 0.0], [0.0, 0.0, 3.868144], [2.762, 2.762, 3.868144], [2.762, 0.0, 1.934072], [0.0, 2.762, 1.934072], [2.762, 0.0, 5.802216], [0.0, 2.762, 5.802216]]}, "structure_after_relaxing_A": {"symbols": ["O", "O", "O", "O", "O", "O", "O", "O", "O", "O", "O", "O", "Ta", "Ta", "Ta", "Ta", "Na", "Na", "Na", "Na"], "cell": [[5.524, 0.0, 0.0], [0.0, 5.524, 0.0], [0.0, 0.0, 7.760217]], "positions": [[1.204579, 1.555827, 7.489258], [3.966579, 1.206173, 0.270959], [1.557421, 4.317827, 7.489258], [4.319421, 3.968173, 0.270959], [0.378922, 0.065236, 1.940054], [2.383078, 2.827236, 1.940054], [1.204579, 1.555827, 4.151068], [3.966579, 1.206173, 3.609149], [1.557421, 4.317827, 4.151068], [4.319421, 3.968173, 3.609149], [5.145078, -0.065236, 5.820163], [3.140922, 2.696764, 5.820163], [0.0, 0.0, 0.0], [2.762, 2.762, 0.0], [0.0, 0.0, 3.880108], [2.762, 2.762, 3.880108], [2.784828, -0.115817, 1.940054], [-0.022828, 2.646183, 1.940054], [2.739172, 0.115817, 5.820163], [0.022828, 2.877817, 5.820163]]}}, {"material": "SrHf₀.₅Ti₀.₅O₃", "is_an_ordered_model_of_an_alloy": true, "strains_along_the_cell_vectors_in_the_plane_percent": [-2.26, -2.26], "principal_strains_in_the_plane_percent": [-2.26, -2.26], "strain_along_the_growth_percent": 2.23, "mean_bonds_A": {"Hf–O": 2.059, "Ti–O": 1.955}, "mean_B_O_B_angles_degrees": {"in the plane": 158.2, "across the plane": 179.8}, "electronic_permittivity_r2scan": 4.76, "share_of_exact_exchange": 0.21, "orbitals_of_the_edges_r2scan": {"valence": {"O 2p": 0.994}, "conduction": {"O 2p": 0.043, "Hf 5d": 0.229, "Ti 3d": 0.727}}, "gap_eV": {"r²SCAN": 3.325, "HSE06": 4.459, "dielectric-dependent hybrid": 4.833, "that hybrid with spin–orbit coupling": 4.808}, "structure_before_relaxing_A": {"symbols": ["O", "O", "O", "O", "O", "O", "O", "O", "O", "O", "O", "O", "Hf", "Ti", "Ti", "Hf", "Sr", "Sr", "Sr", "Sr"], "cell": [[5.524, 0.0, 0.0], [0.0, 5.524, 0.0], [0.0, 0.0, 8.103617]], "positions": [[1.2429, 1.5191, -0.202594], [4.0049, 1.2429, 0.202594], [1.5191, 4.2811, -0.202594], [4.2811, 4.0049, 0.202594], [0.276195, 0.0, 2.025904], [2.485805, 2.762, 2.025904], [1.5191, 1.2429, 4.254402], [4.2811, 1.5191, 3.849215], [1.2429, 4.0049, 4.254402], [4.0049, 4.2811, 3.849215], [-0.276195, 0.0, 6.077713], [3.038195, 2.762, 6.077713], [0.0, 0.0, 0.0], [2.762, 2.762, 0.0], [0.0, 0.0, 4.051808], [2.762, 2.762, 4.051808], [2.762, 0.0, 2.025904], [0.0, 2.762, 2.025904], [2.762, 0.0, 6.077713], [0.0, 2.762, 6.077713]]}, "structure_after_relaxing_A": {"symbols": ["O", "O", "O", "O", "O", "O", "O", "O", "O", "O", "O", "O", "Hf", "Ti", "Ti", "Hf", "Sr", "Sr", "Sr", "Sr"], "cell": [[5.524, 0.0, 0.0], [0.0, 5.524, 0.0], [0.000555, 0.000209, 8.171319]], "positions": [[1.155874, 1.687784, 8.16817], [3.836402, 1.155307, 0.002528], [1.688153, 4.368902, 8.168791], [4.36868, 3.836425, 0.003149], [0.004418, 0.000261, 2.085526], [2.757859, 2.761844, 2.000134], [1.606958, 1.074529, 4.088809], [4.449876, 1.606798, 4.083132], [1.074679, 3.917411, 4.088187], [3.917597, 4.449679, 4.08251], [5.520136, -5.2e-05, 6.085793], [2.766696, 2.762365, 6.171186], [-0.0, 0.0, -0.0], [2.762, 2.762, -0.0], [0.000277, 0.000104, 4.08566], [2.762277, 2.762104, 4.08566], [2.761443, 8.3e-05, 2.042822], [0.000834, 2.762021, 2.042838], [2.763112, 0.000126, 6.128497], [-0.00028, 2.762187, 6.128481]]}}], "superlattice": {"thicknesses_A": {"NaTaO₃": 21.3, "SrHf₀.₅Ti₀.₅O₃": 26.6}, "atoms_held": [1, 3, 6, 8, 11, 14, 17, 20, 23, 26, 29, 31, 34, 36, 39, 42, 45, 48, 51, 53, 56, 59, 63, 66, 70, 73, 76, 79, 82, 85, 89, 92, 95, 98, 102, 105, 108, 111, 115, 118], "structure_before_relaxing_A": {"symbols": ["O", "O", "O", "O", "O", "O", "O", "O", "O", "O", "O", "O", "O", "O", "O", "O", "O", "O", "O", "O", "O", "O", "O", "O", "O", "O", "O", "O", "O", "O", "O", "O", "O", "Ta", "Ta", "Ta", "Ta", "Ta", "Ta", "Ta", "Ta", "Ta", "Ta", "Ta", "Na", "Na", "Na", "Na", "Na", "Na", "Na", "Na", "Na", "Na", "Na", "O", "O", "O", "O", "O", "O", "O", "O", "O", "O", "O", "O", "O", "O", "O", "O", "O", "O", "O", "O", "O", "O", "O", "O", "O", "O", "O", "O", "O", "O", "O", "O", "O", "O", "O", "O", "O", "O", "O", "Hf", "Hf", "Hf", "Ti", "Ti", "Ti", "Ti", "Ti", "Ti", "Ti", "Hf", "Hf", "Hf", "Sr", "Sr", "Sr", "Sr", "Sr", "Sr", "Sr", "Sr", "Sr", "Sr", "Sr", "Sr", "Sr"], "cell": [[5.524, 0.0, 0.0], [0.0, 5.524, 0.0], [0.001804, 0.000679, 47.897384]], "positions": [[1.206383, 1.556506, 47.626425], [1.204579, 1.555827, 7.489258], [1.204579, 1.555827, 15.249475], [3.966579, 1.206173, 8.031176], [3.966579, 1.206173, 15.791393], [1.559225, 4.318506, 47.626425], [1.557421, 4.317827, 7.489258], [1.557421, 4.317827, 15.249475], [4.319421, 3.968173, 8.031176], [4.319421, 3.968173, 15.791393], [0.378922, 0.065236, 1.940054], [0.378922, 0.065236, 9.700271], [0.378922, 0.065236, 17.460488], [2.383078, 2.827236, 1.940054], [2.383078, 2.827236, 9.700271], [2.383078, 2.827236, 17.460488], [1.204579, 1.555827, 4.151068], [1.204579, 1.555827, 11.911285], [1.204579, 1.555827, 19.671502], [3.966579, 1.206173, 3.609149], [3.966579, 1.206173, 11.369366], [3.966579, 1.206173, 19.129583], [1.557421, 4.317827, 4.151068], [1.557421, 4.317827, 11.911285], [1.557421, 4.317827, 19.671502], [4.319421, 3.968173, 3.609149], [4.319421, 3.968173, 11.369366], [4.319421, 3.968173, 19.129583], [5.145078, 5.458764, 5.820163], [5.145078, 5.458764, 13.58038], [3.140922, 2.696764, 5.820163], [3.140922, 2.696764, 13.58038], [3.140922, 2.696764, 21.340597], [0.0, 0.0, 0.0], [5.524, 5.524, 7.760217], [5.524, 5.524, 15.520434], [2.762, 2.762, 7.760217], [2.762, 2.762, 15.520434], [5.524, 5.524, 3.880108], [5.524, 5.524, 11.640325], [5.524, 5.524, 19.400542], [2.762, 2.762, 3.880108], [2.762, 2.762, 11.640325], [2.762, 2.762, 19.400542], [2.784828, 5.408183, 1.940054], [2.784828, 5.408183, 9.700271], [2.784828, 5.408183, 17.460488], [5.501172, 2.646183, 1.940054], [5.501172, 2.646183, 9.700271], [5.501172, 2.646183, 17.460488], [2.739172, 0.115817, 5.820163], [2.739172, 0.115817, 13.58038], [0.022828, 2.877817, 5.820163], [0.022828, 2.877817, 13.58038], [0.022828, 2.877817, 21.340597], [1.155458, 1.687627, 23.380277], [1.156013, 1.687836, 31.551596], [1.156568, 1.688045, 39.722915], [3.836541, 1.155359, 23.385954], [3.837096, 1.155568, 31.557273], [3.837651, 1.155777, 39.728592], [3.836402, 1.155307, 0.002528], [1.687737, 4.368745, 23.380898], [1.688292, 4.368954, 31.552217], [1.688847, 4.369163, 39.723536], [4.368819, 3.836477, 23.386575], [4.369374, 3.836686, 31.557894], [4.369929, 3.836895, 39.729213], [4.36868, 3.836425, 0.003149], [0.004557, 5.524313, 25.468952], [0.005112, 0.000522, 33.640271], [0.005667, 0.000731, 41.81159], [2.757998, 2.761896, 25.38356], [2.758553, 2.762105, 33.554879], [2.759108, 2.762314, 41.726198], [1.607097, 1.074581, 27.472235], [1.607652, 1.07479, 35.643554], [1.608207, 1.074999, 43.814873], [4.450015, 1.60685, 27.466558], [4.45057, 1.607059, 35.637877], [4.451125, 1.607268, 43.809196], [1.074818, 3.917463, 27.471613], [1.075373, 3.917672, 35.642932], [1.075928, 3.917881, 43.814251], [3.917736, 4.449731, 27.465936], [3.918291, 4.44994, 35.637255], [3.918846, 4.450149, 43.808574], [5.51972, 5.523791, 21.2979], [5.520275, 5.524, 29.469219], [5.52083, 5.524209, 37.640538], [5.521385, 5.524418, 45.811857], [2.766835, 2.762417, 29.554612], [2.76739, 2.762626, 37.725931], [2.767945, 2.762835, 45.89725], [5.524139, 5.524052, 23.383426], [5.524694, 5.524261, 31.554745], [5.525249, 5.52447, 39.726064], [2.762139, 2.762052, 23.383426], [2.762694, 2.762261, 31.554745], [2.763249, 2.76247, 39.726064], [2.762, 2.762, -0.0], [5.524416, 5.524156, 27.469086], [5.524971, 5.524365, 35.640405], [5.525526, 5.524574, 43.811724], [2.762416, 2.762156, 27.469086], [2.762971, 2.762365, 35.640405], [2.763526, 2.762574, 43.811724], [2.761582, 5.524135, 25.426248], [2.762137, 5.524344, 33.597567], [2.762692, 5.524553, 41.768886], [0.000973, 2.762073, 25.426264], [0.001528, 2.762282, 33.597583], [0.002083, 2.762491, 41.768902], [2.762696, 5.523969, 21.340604], [2.763251, 5.524178, 29.511923], [2.763806, 5.524387, 37.683242], [2.764361, 5.524596, 45.854561], [5.523859, 2.762239, 29.511907], [5.524414, 2.762448, 37.683226], [5.524969, 2.762657, 45.854545]]}, "structure_after_relaxing_A": {"symbols": ["O", "O", "O", "O", "O", "O", "O", "O", "O", "O", "O", "O", "O", "O", "O", "O", "O", "O", "O", "O", "O", "O", "O", "O", "O", "O", "O", "O", "O", "O", "O", "O", "O", "Ta", "Ta", "Ta", "Ta", "Ta", "Ta", "Ta", "Ta", "Ta", "Ta", "Ta", "Na", "Na", "Na", "Na", "Na", "Na", "Na", "Na", "Na", "Na", "Na", "O", "O", "O", "O", "O", "O", "O", "O", "O", "O", "O", "O", "O", "O", "O", "O", "O", "O", "O", "O", "O", "O", "O", "O", "O", "O", "O", "O", "O", "O", "O", "O", "O", "O", "O", "O", "O", "O", "O", "Hf", "Hf", "Hf", "Ti", "Ti", "Ti", "Ti", "Ti", "Ti", "Ti", "Hf", "Hf", "Hf", "Sr", "Sr", "Sr", "Sr", "Sr", "Sr", "Sr", "Sr", "Sr", "Sr", "Sr", "Sr", "Sr"], "cell": [[5.524, 0.0, 0.0], [0.0, 5.524, 0.0], [0.001804, 0.000679, 47.897384]], "positions": [[1.284064, 1.481736, 47.662336], [1.204579, 1.555827, 7.489258], [1.193269, 1.566558, 15.239563], [3.966579, 1.206173, 8.031176], [3.949661, 1.1915, 15.764686], [1.506541, 4.232228, 47.666371], [1.557421, 4.317827, 7.489258], [1.562034, 4.328299, 15.284243], [4.319421, 3.968173, 8.031176], [4.32923, 3.961661, 15.792661], [0.296309, 0.033979, 1.918932], [0.378922, 0.065236, 9.700271], [0.339793, 0.135698, 17.455484], [2.479959, 2.790109, 1.905116], [2.383078, 2.827236, 9.700271], [2.416537, 2.772633, 17.463554], [1.185056, 1.552066, 4.102327], [1.204579, 1.555827, 11.911285], [1.187945, 1.586198, 19.694969], [3.930169, 1.149681, 3.630665], [3.966579, 1.206173, 11.369366], [3.923207, 1.165847, 19.253438], [1.570955, 4.315501, 4.100268], [1.557421, 4.317827, 11.911285], [1.623235, 4.392688, 19.542623], [4.357442, 3.915812, 3.629579], [4.319421, 3.968173, 11.369366], [4.354658, 3.946714, 19.134058], [5.158746, 5.446933, 5.816514], [5.145078, 5.458764, 13.58038], [3.1169, 2.686701, 5.812461], [3.140922, 2.696764, 13.58038], [3.020802, 2.823433, 21.359698], [-0.009767, -0.019632, -0.006042], [5.524, 5.524, 7.760217], [5.511811, 5.532423, 15.509223], [2.762, 2.762, 7.760217], [2.758556, 2.763126, 15.527718], [5.50711, 5.551515, 3.884568], [5.524, 5.524, 11.640325], [5.502218, 5.51441, 19.382291], [2.775858, 2.790488, 3.84943], [2.762, 2.762, 11.640325], [2.737182, 2.778448, 19.44239], [2.744442, 5.467096, 1.872724], [2.784828, 5.408183, 9.700271], [2.753655, 5.43122, 17.443963], [5.526594, 2.698719, 1.875754], [5.501172, 2.646183, 9.700271], [5.517507, 2.647552, 17.438773], [2.732811, 0.132873, 5.799214], [2.739172, 0.115817, 13.58038], [0.025435, 2.887845, 5.800484], [0.022828, 2.877817, 13.58038], [-0.045397, 2.843558, 21.531952], [1.21695, 1.643849, 23.211217], [1.156013, 1.687836, 31.551596], [1.151556, 1.693167, 39.71707], [3.868681, 1.207317, 23.502293], [3.837096, 1.155568, 31.557273], [3.839507, 1.160135, 39.747404], [4.013845, 1.238299, 0.056898], [1.649344, 4.346364, 23.371533], [1.688292, 4.368954, 31.552217], [1.690722, 4.375557, 39.716876], [4.29845, 3.911836, 23.586498], [4.369374, 3.836686, 31.557894], [4.367115, 3.842135, 39.747621], [4.275857, 3.988409, 0.060844], [0.109232, 5.584594, 25.486278], [0.005112, 0.000522, 33.640271], [0.053413, -0.005124, 41.822958], [2.630292, 2.72068, 25.398346], [2.758553, 2.762105, 33.554879], [2.716658, 2.75995, 41.734219], [1.61485, 1.064862, 27.549682], [1.607652, 1.07479, 35.643554], [1.590938, 1.088951, 43.885625], [4.441751, 1.59617, 27.448969], [4.45057, 1.607059, 35.637877], [4.452871, 1.608282, 43.765784], [1.074751, 3.91325, 27.499202], [1.075373, 3.917672, 35.642932], [1.082658, 3.934823, 43.884351], [3.933989, 4.42865, 27.414826], [3.918291, 4.44994, 35.637255], [3.917448, 4.458078, 43.762379], [5.305006, 5.393148, 21.331546], [5.487404, 5.516211, 29.473941], [5.52083, 5.524209, 37.640538], [5.389036, 5.516214, 45.857148], [2.786718, 2.778033, 29.560027], [2.76739, 2.762626, 37.725931], [2.909005, 2.755814, 45.893937], [5.513779, 5.542436, 23.411003], [5.524694, 5.524261, 31.554745], [5.525652, 5.527981, 39.726148], [2.76697, 2.787697, 23.435289], [2.762694, 2.762261, 31.554745], [2.756946, 2.76708, 39.736797], [2.722901, 2.748067, 0.016527], [5.539738, 5.525517, 27.474312], [5.524971, 5.524365, 35.640405], [5.509653, 5.527633, 43.807504], [2.75721, 2.755275, 27.481313], [2.762971, 2.762365, 35.640405], [2.765971, 2.765757, 43.835207], [2.762073, 5.516686, 25.440635], [2.762137, 5.524344, 33.597567], [2.751471, 5.538918, 41.778797], [0.008535, 2.755856, 25.424864], [0.001528, 2.762282, 33.597583], [0.006209, 2.776152, 41.779631], [2.721935, 5.630967, 21.484159], [2.779433, 5.507659, 29.518389], [2.763806, 5.524387, 37.683242], [2.76243, 5.529833, 45.882585], [5.521274, 2.754496, 29.512799], [5.524414, 2.762448, 37.683226], [5.510442, 2.759979, 45.88477]]}}, "run_times": ["r²SCAN relaxation of a strained layer in the DFT code, 4 runs (20 atoms): 19 to 55 s each on 16 vCPUs (AMD EPYC).", "r²SCAN bands and permittivity of a strained layer in the DFT code, 2 runs (20 atoms): 45 to 134 s each on 16 vCPUs (AMD EPYC).", "r²SCAN, HSE06, dielectric-dependent hybrid and spin–orbit levels of a strained layer in the DFT code, 2 runs (20 atoms): 133 to 193 s each on 16 vCPUs (AMD EPYC).", "r²SCAN relaxation of the superlattice (120 atoms): 330 s on 16 vCPUs (Intel Xeon)."]}